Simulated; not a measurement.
{"formula": "MgAg4Al2", "space_group": "I4/mmm", "property": "orbital make-up of the electronic states", "method": {"name": "r²SCAN, with Löwdin's projections of the states", "program": "our DFT code", "known_error": "In our tests on 61 crystals, our DFT code and VASP agreed within 0.05 eV on a centre and 1 point on a share nine times in ten, but another choice of orbitals often changes a share by 10 to 60% of itself, and typically moves a centre by 0.1 eV, or by 0.3 for an early metal's d and 0.7 for a metal's p."}, "notes": ["Our DFT code projects the states on free atoms' orbitals, made orthogonal by Löwdin's method, and our own script averages over energy, so counts and shares are approximate.", "A shell's centre is the mean energy of the middle 80% of its filled states, over all its element's atoms, and its marks are the means around their 10% and 90% points. Its count includes its share of the bonds, so a formally empty shell has one too.", "Energies are from the Fermi level, and states are counted down to −12 eV, or −17 for Al 3p. A shell may have gaps between its marks, so its centre is a mean and needn't be a level. Weight in a distant band can pull a mark far out, and the centre too.", "Densities of states are of both spins, and are converged to about 5%, except beside narrow peaks and in dips. Those at the Fermi level are averaged over about 0.1 eV, so beside a steep edge they take in its tail."], "caution": "Some of these results are doubtful; see the notes after them.", "values": {"filled_shells": {"Ag 4d": {"electrons_per_atom": 9.8, "centre_eV": -5.66, "lower_mark_eV": -6.7, "upper_mark_eV": -4.6}, "Al 3p": {"electrons_per_atom": 2.9, "centre_eV": -3.55, "lower_mark_eV": -7.2, "upper_mark_eV": -0.8}}, "states_at_the_fermi_level_per_eV_per_atom": 0.24, "mean_states_per_eV_per_atom_in_ranges_from_the_fermi_level": {"−1.5 to 0 eV": 0.26, "−0.3 to 0 eV": 0.22, "0 to 0.3 eV": 0.3, "0 to 1.5 eV": 0.28}, "shares_at_the_fermi_level_percent": {"Al 3p": 33, "Ag 4d": 8, "the rest": 59}, "states_at_the_fermi_level_per_eV_per_atom_of_its_element": {"Ag 4d": 0.034, "Al 3p": 0.27}}, "structure": {"cell": {"a": 6.573, "c": 5.835}, "sites": [["Mg", "2a", 0, 0, 0], ["Ag", "8f", 0.25, 0.25, 0.25], ["Al", "4c", 0, 0.5, 0]], "relaxed_in": "r²SCAN", "starting_structure": "a calculated one from the Alexandria database"}, "ground_state": {"method": "r²SCAN", "program": "our DFT code", "energy_above_hull_meV_per_atom": 95, "magnetic_order": "none"}, "notes_on_the_results": {"notes": ["Within 1.5 eV of the Fermi level the density of states, per eV and atom and averaged over about 0.1 eV, is highest (0.33) at +0.25 eV. Within 1.5 eV of the Fermi level it is lowest (0.21) at −0.35 eV.", "The rest of the states lies in shells that aren't named, such as most elements' outer s, or in no orbital, as between the atoms. At the Fermi level it is so large that the named shells are a poor description. Most metals' empty p shells aren't projected on, so their neighbours' counts and shares take in part of that weight."]}, "run_times": {"this_property": ["Our DFT code, r²SCAN single point with density of states (7 atoms, 8×8×8 k-mesh, 15×15×15 k-mesh for the density of states): 18 s on 16 vCPUs (Intel Xeon)."]}}